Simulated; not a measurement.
{"formula": "Lu15ScO24", "space_group": "C2", "property": "electric field gradients and quadrupole couplings", "method": {"name": "r²SCAN", "program": "dft", "known_error": "In our tests on 74 crystals, 83 quadrupole couplings of various elements lay typically 10% from the measured ones, and within 25% four times in five, though small ones can be far off."}, "notes": ["The gradients are for atoms at rest. Vzz is the tensor's principal value of largest size. A coupling is the size of eQVzz/h, for the isotope's tabulated quadrupole moment Q (Stone, IAEA, INDC(NDS)-0833, 2021). A site's number counts its element's sites in the structure's order.", "Spin–orbit coupling is left out, which can move the gradients at and beside Lu. In our tests it moved some heavy elements' by next to nothing, and Bi's in Bi₂Se₃ by over half.", "The remaining notes are on the crystal's structure and ground state.", "The gap in r²SCAN is typically 20 to 30% too narrow, by our tests."], "caution": "Some of these results are doubtful; see the notes after them.", "values": {"sites": {"Lu1": {"Vzz_1e21_V_per_m2": -14.2, "asymmetry": 0.52, "isotope": "175Lu", "quadrupole_coupling_size_MHz": 1201, "highest_NQR_line_MHz": 250}, "Lu2": {"Vzz_1e21_V_per_m2": -12.4, "asymmetry": 0.28, "isotope": "175Lu", "quadrupole_coupling_size_MHz": 1046, "highest_NQR_line_MHz": 222}, "Lu3": {"Vzz_1e21_V_per_m2": -14.6, "asymmetry": 0.51, "isotope": "175Lu", "quadrupole_coupling_size_MHz": 1229, "highest_NQR_line_MHz": 256}, "Lu4": {"Vzz_1e21_V_per_m2": 27.2, "asymmetry": 0.1, "isotope": "175Lu", "quadrupole_coupling_size_MHz": 2295, "highest_NQR_line_MHz": 491}, "Lu5": {"Vzz_1e21_V_per_m2": 25.7, "asymmetry": 0.13, "isotope": "175Lu", "quadrupole_coupling_size_MHz": 2171, "highest_NQR_line_MHz": 464}, "Lu6": {"Vzz_1e21_V_per_m2": -13.3, "asymmetry": 0.5, "isotope": "175Lu", "quadrupole_coupling_size_MHz": 1126, "highest_NQR_line_MHz": 235}, "Lu7": {"Vzz_1e21_V_per_m2": -13.6, "asymmetry": 0.46, "isotope": "175Lu", "quadrupole_coupling_size_MHz": 1145, "highest_NQR_line_MHz": 240}, "Lu8": {"Vzz_1e21_V_per_m2": -15.2, "asymmetry": 0.55, "isotope": "175Lu", "quadrupole_coupling_size_MHz": 1282, "highest_NQR_line_MHz": 266}, "Lu9": {"Vzz_1e21_V_per_m2": -15.2, "asymmetry": 0.29, "isotope": "175Lu", "quadrupole_coupling_size_MHz": 1287, "highest_NQR_line_MHz": 273}, "Sc": {"Vzz_1e21_V_per_m2": -2.1, "asymmetry": 0.35, "Vzz_axis": "at 48° to its shortest bond (to O)", "isotope": "45Sc", "quadrupole_coupling_size_MHz": 11.2, "highest_NQR_line_MHz": 2.37}, "O1": {"Vzz_1e21_V_per_m2": -1.5, "asymmetry": 0.87, "isotope": "17O", "quadrupole_coupling_size_MHz": 0.925, "highest_NQR_line_MHz": 0.25}, "O2": {"Vzz_1e21_V_per_m2": 1.52, "asymmetry": 0.5, "isotope": "17O", "quadrupole_coupling_size_MHz": 0.939, "highest_NQR_line_MHz": 0.27}, "O3": {"Vzz_1e21_V_per_m2": 1.5, "asymmetry": 0.53, "isotope": "17O", "quadrupole_coupling_size_MHz": 0.926, "highest_NQR_line_MHz": 0.265}, "O4": {"Vzz_1e21_V_per_m2": 1.44, "asymmetry": 0.58, "isotope": "17O", "quadrupole_coupling_size_MHz": 0.891, "highest_NQR_line_MHz": 0.253}, "O5": {"Vzz_1e21_V_per_m2": 1.93, "asymmetry": 0.39, "isotope": "17O", "quadrupole_coupling_size_MHz": 1.2, "highest_NQR_line_MHz": 0.349}, "O6": {"Vzz_1e21_V_per_m2": 1.53, "asymmetry": 0.56, "isotope": "17O", "quadrupole_coupling_size_MHz": 0.947, "highest_NQR_line_MHz": 0.269}, "O7": {"Vzz_1e21_V_per_m2": 1.48, "asymmetry": 0.39, "isotope": "17O", "quadrupole_coupling_size_MHz": 0.914, "highest_NQR_line_MHz": 0.267}, "O8": {"Vzz_1e21_V_per_m2": 1.62, "asymmetry": 0.28, "isotope": "17O", "quadrupole_coupling_size_MHz": 1.0, "highest_NQR_line_MHz": 0.296}, "O9": {"Vzz_1e21_V_per_m2": 1.2, "asymmetry": 0.98, "isotope": "17O", "quadrupole_coupling_size_MHz": 0.745, "highest_NQR_line_MHz": 0.198}, "O10": {"Vzz_1e21_V_per_m2": 1.43, "asymmetry": 0.33, "isotope": "17O", "quadrupole_coupling_size_MHz": 0.886, "highest_NQR_line_MHz": 0.26}, "O11": {"Vzz_1e21_V_per_m2": 1.49, "asymmetry": 0.4, "isotope": "17O", "quadrupole_coupling_size_MHz": 0.92, "highest_NQR_line_MHz": 0.268}, "O12": {"Vzz_1e21_V_per_m2": 1.33, "asymmetry": 0.44, "isotope": "17O", "quadrupole_coupling_size_MHz": 0.825, "highest_NQR_line_MHz": 0.239}}}, "structure": {"cell": {"a": 14.585, "b": 10.322, "c": 10.327, "beta": 134.9}, "sites": [["Lu", "2a", 0, -0.0006, 0], ["Lu", "2a", 0, 0.5, 0], ["Lu", "2b", 0, 0.0658, 0.5], ["Lu", "4c", 0.0004, 0.7814, 0.7491], ["Lu", "4c", 0.0014, 0.2846, 0.75], ["Lu", "4c", 0.2157, 0.5337, 0.4672], ["Lu", "4c", 0.2178, 0.0324, 0.9685], ["Lu", "4c", 0.2488, 0.2844, 0.7155], ["Lu", "4c", 0.249, 0.7815, 0.781], ["Sc", "2b", 0, 0.5666, 0.5], ["O", "4c", 0.0938, 0.4173, 0.4893], ["O", "4c", 0.0978, 0.1533, 0.9892], ["O", "4c", 0.0979, 0.6531, 0.2063], ["O", "4c", 0.0978, 0.9123, 0.706], ["O", "4c", 0.1269, 0.6364, 0.7748], ["O", "4c", 0.1298, 0.1429, 0.4767], ["O", "4c", 0.1302, 0.4245, 0.9788], ["O", "4c", 0.1303, 0.9246, 0.2834], ["O", "4c", 0.1376, 0.6837, 0.5202], ["O", "4c", 0.1416, 0.8794, 0.0211], ["O", "4c", 0.1427, 0.1847, 0.7629], ["O", "4c", 0.1426, 0.3797, 0.2645]], "relaxed_in": "r²SCAN", "starting_structure": "a guess, made by putting other elements into another crystal's structure, and relaxing or resizing it with learned potentials"}, "ground_state": {"method": "r²SCAN", "program": "dft", "energy_above_hull_meV_per_atom": 4, "magnetic_order": "none"}, "notes_on_the_results": {"notes": ["Where the asymmetry is near 1, Vzz's sign and axis say little."]}, "run_times": {"this_property": ["r²SCAN single point with electric field gradients (40 atoms, 72 k-points): 58 s on 16 vCPUs (AMD EPYC)."]}}